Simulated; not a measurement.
{"formula": "Ca3Cu6As5", "space_group": "Pmmn", "property": "plasma frequency and Fermi velocity", "method": {"name": "r²SCAN", "program": "The DFT code and BoltzTraP2 26.3.1", "known_error": "In our tests on 28 metals, its plasma frequencies missed the measured ones by 13% in the median and were mostly too high, most of all in the magnets Fe and FeSn, at 1.7 and 2.6 times the measured."}, "notes": ["BoltzTraP2 interpolated the bands from 1344 irreducible k-points. The sums over the Fermi surface are at 300 K, without spin–orbit coupling. The plasma frequency is Drude's, unscreened. All electrons are taken to have one mean free path λ, which isn't calculated. Correlations that make electrons heavier are left out."], "structure": {"origin_choice": 2, "cell": {"a": 3.97, "b": 12.086, "c": 10.2}, "sites": [["Ca", "2a", 0.25, 0.25, 0.2453], ["Ca", "4e", 0.25, 0.5882, 0.25], ["Cu", "2b", 0.25, 0.75, 0.499], ["Cu", "2b", 0.25, 0.75, 0.9929], ["Cu", "4e", 0.25, 0.0831, 0.0027], ["Cu", "4e", 0.25, 0.5699, 0.6175], ["As", "2a", 0.25, 0.25, 0.8657], ["As", "4e", 0.25, 0.1188, 0.5135], ["As", "4e", 0.25, 0.5806, 0.8537]], "relaxed_in": "r²SCAN", "starting_structure": "a calculated one from the Alexandria database"}, "values": {"plasma_frequency_eV": 2.97, "rms_fermi_velocity_1e5_m_per_s": 4.6, "resistivity_times_mean_free_path_1e-16_ohm_m2": 27.7, "lowest_plasma_frequency_eV": 1.83, "highest_plasma_frequency_eV": 3.7, "resistivity_times_mean_free_path_along_best_axis_1e-16_ohm_m2": 17.7, "resistivity_times_mean_free_path_along_worst_axis_1e-16_ohm_m2": 56.8}, "ground_state": {"method": "r²SCAN", "program": "dft", "energy_above_hull_meV_per_atom": 8, "magnetic_order": "none"}, "notes_on_the_results": {"notes": ["The plasma frequency is 3.70 eV along a, 3.08 along b and 1.83 along c, with a root mean square of 2.97. On their own k-mesh, these sums have 0.28 states per eV and atom at the Fermi level.", "The resistivity times λ is 17.7 × 10⁻¹⁶ Ω m² along a, 29.3 along b and 56.8 along c, with a harmonic mean of 27.7."]}, "run_times": {"this_property": ["r²SCAN single point with band energies, 12 runs (28 atoms, 96 k-points): from 30 s (bands at 40 k-points) to 3.0 min (bands at 320 k-points) on 16 vCPUs (Intel Xeon), summing to 24 min.", "BoltzTraP2, band interpolation and Boltzmann transport, 5 runs (28 atoms): from 2 s (10 bands, 40 irreducible k-points) to 14 s (12 bands, 1,344 irreducible k-points) on 4 vCPUs (AMD EPYC), summing to 29 s.", "Together these used 6.6 vCPU-hours."]}}